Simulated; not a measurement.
{"formula": "Tl2TcBr2Cl4", "space_group": "I4/mmm", "property": "effective masses", "method": {"name": "r²SCAN+rVV10 without spin–orbit coupling or phonons, as the bare bands' conductivity masses, averaged over each edge's carriers at 300 K", "program": "The DFT code and BoltzTraP2 26.3.1", "known_error": "We have no test on magnets, whose masses depend strongly on the functional."}, "notes": ["A carrier's mass is the harmonic mean over directions.", "The distance to the next band is the least at one k-point, among the states within 0.1 eV of the edge.", "Spin–orbit coupling on its heavy atoms can change the masses markedly.", "Spin–orbit coupling splits a degenerate valence top, and can make the holes' density-of-states mass lighter.", "The moments are held in their order, which a real crystal may have lost at 300 K. Another order, even of nearly the same energy, can halve or double a heavy mass.", "The remaining notes are on the crystal's structure and ground state.", "Without a U, the gap in r²SCAN+rVV10 of a compound with moments on an open d shell can be several times too narrow.", "With spin–orbit coupling a gap in r²SCAN+rVV10 is usually too narrow, so it needn't be nearer the real one than the gap without.", "r²SCAN+rVV10 can choose the wrong magnetic order, or give one to a crystal that really has none."], "values": {"electron_mass_mₑ": 2.7, "electron_masses_by_direction_mₑ": {"in the ab plane": 1.9, "along c": 10}, "electron_density_of_states_mass_mₑ": 2.6, "effective_density_of_conduction_states_at_300_K_per_cm3": 1e+20, "distance_to_the_next_conduction_band_of_its_spin_eV": 0.03, "hole_mass_mₑ": 2.2, "hole_masses_by_direction_mₑ": {"in the ab plane": 1.5, "along c": 19}, "hole_density_of_states_mass_mₑ": 4.3, "effective_density_of_valence_states_at_300_K_per_cm3": 2.2e+20, "distance_to_the_next_valence_band_of_its_spin_eV": 0.0}, "structure": {"cell": {"a": 6.954, "c": 10.037}, "sites": [["Tl", "4d", 0, 0.5, 0.25], ["Tc", "2a", 0, 0, 0], ["Br", "4e", 0, 0, 0.2502], ["Cl", "8h", 0.2392, 0.2392, 0]], "relaxed_in": "r²SCAN+rVV10", "starting_structure": "a calculated one from the Alexandria database"}, "ground_state": {"method": "r²SCAN+rVV10", "program": "dft", "energy_above_hull_meV_per_atom": 2, "magnetic_order": "antiferromagnetic"}, "notes_on_the_results": {"notes": ["Two bands of one spin meet at the valence top, to within 5 meV.", "The magnetic cell is twice as large as the crystal's primitive cell. That folds the bands, so the next band can be the same one, brought from another wavevector.", "The remaining notes are on the crystal's structure and ground state.", "The crystal's relaxation began in space group C2/m with 9 atoms in the primitive cell, and ended within 0.03 Å of the higher symmetry of space group I4/mmm."]}, "run_times": {"this_property": ["r²SCAN+rVV10 single point with band energies, 6 runs (18 atoms, 90 k-points, spin-polarised): from 30 s (bands at 33 k-points) to 95 s (bands at 320 k-points) on 16 vCPUs (Intel Xeon), summing to 6.9 min.", "BoltzTraP2, band interpolation and Boltzmann transport (18 atoms, 20 bands, 576 irreducible k-points): 21 s on 4 vCPUs (Intel Xeon).", "Together these used 1.9 vCPU-hours."]}}